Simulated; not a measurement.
{"formula": "Zr2Cu", "space_group": "C2/m", "property": "optical response and colour of a metal", "method": {"name": "r²SCAN", "program": "dft", "known_error": "In our tests on 21 metals, its reflectance near 633 nm missed the measured one by 4 percentage points in the median, but by 19 to 28 in copper, TiN and AuAl₂, and in an earlier test by 38 in VN."}, "notes": ["The spectrum is that of independent particles, without local fields or spin–orbit coupling. The free electrons' damping isn't calculated, but taken as 0.1 eV. The transitions between bands are smeared by 0.1 eV, and their lifetimes, which would smooth peaks and dips, are left out.", "A reflectance is a flat surface's at normal incidence, and the colour is that of its mirror reflection in daylight. They and ε are means over polarisations. The film is free-standing and has that mean ε, and the sunlight is AM1.5G. The sphere is far smaller than the wavelength, and a value for a range is a mean over photon energy.", "r²SCAN puts the filled d bands of Cu too high, so any transitions from them begin too low, in a true metal by some tenths of an eV.", "The lowest plasmon is taken as the first energy at which ε₁ rises through zero with an ε₂ under 2, or under 5 if that zero is sharp. The strongest peak of energy loss can lie far higher. Over 8 eV ε₁ often grazes zero, so the plasmon can be many eV wide, and another zero could have counted. Its energy hasn't been tested against measurement.", "The remaining notes are on the crystal's structure and ground state.", "A real form can lie above another if it is made at high pressure or temperature. DFT can also misrank two forms, as r²SCAN puts rutile above anatase, and hcp Co above bcc."], "values": {"unscreened_plasma_energy_of_free_electrons_eV": 3.01, "least_unscreened_plasma_energy_over_polarisations_eV": 2.36, "polarisation_of_plasmon_and_onset": "in the direction in which the crystal conducts best", "lowest_plasmon_eV": 15.87, "interband_onset_eV": null, "reflectance_percent": {"450 nm": 58, "550 nm": 59, "633 nm": 62, "650 nm": 63}, "permittivity_at_633_nm": {"ε1": -6.7, "ε2": 23}, "interband_ε2": {"0.5 eV": 77, "0.75 eV": 48, "1 eV": 45, "1.25 eV": 38, "1.5 eV": 36, "2 eV": 22, "3 eV": 13, "5 eV": 8.0}, "plasmonic_quality_−ε1/ε2_at_633_nm": 0.29, "colour_CIELAB": {"L*": 81, "a*": 3, "b*": 1, "C*": 3}, "sunlight_absorbed_by_an_opaque_piece_percent": 38, "daylight_through_a_10_nm_film_percent": 22, "width_of_hyperbolic_range_eV": 0.0, "absorption_of_a_small_sphere_in_water_um2_per_um3": {"400 to 700 nm": 15, "700 to 1350 nm": 3.9}, "mean_interband_ε2_from_800_to_2500_nm": 46}, "structure": {"cell": {"a": 10.624, "b": 3.263, "c": 8.146, "beta": 124.12}, "sites": [["Zr", "4i", 0.0744, 0, 0.3406], ["Zr", "4i", 0.3404, 0, 0.9394], ["Cu", "4i", 0.3662, 0, 0.3498]], "relaxed_in": "r²SCAN", "starting_structure": "a calculated one from the Materials Project"}, "ground_state": {"method": "r²SCAN", "program": "dft", "energy_above_hull_meV_per_atom": 45, "magnetic_order": "none"}, "notes_on_the_results": {"notes": ["The free electrons' plasma energy is 3.01 eV (3.4 at 10° from a, 3.1 along b and 2.4 at 44° from c). The plasmon is given for light polarised in the direction in which the crystal conducts best. That polarisation's ε₁ first rises through zero at 0.84 eV, but with an ε₂ of 40 that is too damped to count as a plasmon. The lowest zero that is sharp, or has little loss, is the plasmon at 15.87 eV.", "For light polarised in the direction in which the crystal conducts best, the ε₂ of the transitions between bands is already over 1 at 0.3 eV, the lowest energy that is looked at, so no onset is given. A clear window, in which it stays under 1 just above the plasmon, is looked for only where the plasmon lies under 5 eV.", "At 633 nm, depending on the polarisation, the reflectance runs from 60 to 64%, a contrast of 4 points.", "The absorption of a small sphere of it in water has no strong, clear peak between 0.5 and 5 eV, but rises to 67 μm² per μm³ by 5 eV. The sphere's plasmon needs ε₁ near −3.5 and a small ε₂.", "From 3.46 eV to 4.03 eV, ε₁ is negative for one polarisation and positive for another, and that is the widest of several such stretches. But to count as hyperbolic it has to be larger in size than ε₂ in both, and no such range is 0.05 eV wide. Within that stretch it comes nearest at 3.76 eV, where ε is −3.9 + 10i along b and 1.3 + 9.9i at 20° from c.", "The remaining notes are on the crystal's structure and ground state.", "The crystal lies 45 meV per atom above another structure of this formula, a measured one (COD 1524981) in space group I4/mmm."]}, "run_times": {"this_property": ["r²SCAN single point with independent-particle optics (6 atoms, 540 k-points, 55 empty bands): 20 min on 4 vCPUs (AMD EPYC)."]}}